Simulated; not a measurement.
{"formula": "SrPtGa", "space_group": "Pnma", "property": "optical response and colour of a metal", "method": {"name": "r²SCAN", "program": "dft", "known_error": "In our tests on 21 metals, its reflectance near 633 nm missed the measured one by 4 percentage points in the median, but by 19 to 28 in copper, TiN and AuAl₂, and in an earlier test by 38 in VN."}, "notes": ["The spectrum is that of independent particles, without local fields or spin–orbit coupling. The free electrons' damping isn't calculated, but taken as 0.1 eV. The transitions between bands are smeared by 0.1 eV, and their lifetimes, which would smooth peaks and dips, are left out.", "A reflectance is a flat surface's at normal incidence, and the colour is that of its mirror reflection in daylight. They and ε are means over polarisations. The film is free-standing and has that mean ε, and the sunlight is AM1.5G. The sphere is far smaller than the wavelength, and a value for a range is a mean over photon energy. The dip is the lowest clear local minimum from 390 to 750 nm, and its place is only rough.", "The lowest plasmon is taken as the first energy at which ε₁ rises through zero with an ε₂ under 2, or under 5 if that zero is sharp. The strongest peak of energy loss can lie far higher. Over 8 eV ε₁ often grazes zero, so the plasmon can be many eV wide, and another zero could have counted. Its energy hasn't been tested against measurement."], "caution": "The crystal's structure or ground state is in some doubt; see the notes after the results.", "values": {"unscreened_plasma_energy_of_free_electrons_eV": 3.73, "least_unscreened_plasma_energy_over_polarisations_eV": 3.4, "polarisation_of_plasmon_and_onset": "along b", "lowest_plasmon_eV": 12.14, "interband_onset_eV": null, "reflectance_percent": {"450 nm": 44, "550 nm": 50, "633 nm": 47, "650 nm": 47}, "permittivity_at_633_nm": {"ε1": 0.28, "ε2": 14}, "dip_in_reflectance": {"wavelength_nm": 460, "reflectance_percent": 43}, "interband_ε2": {"0.5 eV": 64, "0.75 eV": 41, "1 eV": 30, "1.25 eV": 18, "1.5 eV": 13, "2 eV": 14, "3 eV": 11, "5 eV": 5.3}, "colour_CIELAB": {"L*": 76, "a*": -4, "b*": 4, "C*": 6}, "sunlight_absorbed_by_an_opaque_piece_percent": 43, "daylight_through_a_10_nm_film_percent": 31, "width_of_hyperbolic_range_eV": 0.0, "absorption_of_a_small_sphere_in_water_um2_per_um3": {"400 to 700 nm": 21, "700 to 1350 nm": 8.0}, "mean_interband_ε2_from_800_to_2500_nm": 30}, "structure": {"cell": {"a": 7.458, "b": 4.588, "c": 7.672}, "sites": [["Sr", "4c", 0.0112, 0.25, 0.1866], ["Pt", "4c", 0.3089, 0.25, 0.9], ["Ga", "4c", 0.1644, 0.25, 0.58]], "relaxed_in": "r²SCAN", "starting_structure": "a calculated one from the Alexandria database"}, "ground_state": {"method": "r²SCAN", "program": "dft", "energy_above_hull_meV_per_atom": 50, "magnetic_order": "none"}, "notes_on_the_results": {"notes": ["The free electrons' plasma energy is 3.73 eV (3.5 along a, 4.2 along b and 3.4 along c). The plasmon is given for light polarised along b, where the crystal conducts best. That polarisation's ε₁ first rises through zero at 3.30 eV, but with an ε₂ of 6.8 that is too damped to count as a plasmon. The lowest zero that is sharp, or has little loss, is the plasmon at 12.14 eV.", "For light polarised along b, the ε₂ of the transitions between bands is already over 1 at 0.3 eV, the lowest energy that is looked at, so no onset is given. A clear window, in which it stays under 1 just above the plasmon, is looked for only where the plasmon lies under 5 eV.", "At 633 nm, by axis, ε is 1.8 + 11i along a, −1.4 + 14i along b and 0.48 + 17i along c. Depending on the polarisation, it reflects 41% along a, 50% along b and 50% along c, a contrast of 9 points.", "The absorption of a small sphere of it in water has no strong, clear peak between 0.5 and 5 eV, but rises to 87 μm² per μm³ by 5 eV. The sphere's plasmon needs ε₁ near −3.5 and a small ε₂.", "From 6.45 eV to 7.82 eV, ε₁ is negative for one polarisation and positive for another, and that is the widest of several such stretches. But to count as hyperbolic it has to be larger in size than ε₂ in both, and no such range is 0.05 eV wide. Within that stretch it comes nearest at 6.82 eV, where ε is 0.48 + 4.0i along a, 0.48 + 3.0i along b and −0.49 + 3.0i along c.", "The remaining notes are on the crystal's structure and ground state.", "The crystal lies 50 meV per atom above another structure of this formula, one from Alexandria in space group P2_13."]}, "run_times": {"this_property": ["r²SCAN single point with independent-particle optics (12 atoms, 224 k-points, 112-point k-mesh for the optics, 199 bands, k·p interpolation between the k-points): 3.0 min on 4 vCPUs (Intel Xeon)."]}}